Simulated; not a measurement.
{"formula": "Ta3O8", "space_group": "Pmma", "property": "phonon spectrum", "method": {"name": "harmonic phonons by finite displacements in r²SCAN", "program": "Our DFT code for the forces and phonopy 4.13 for the interpolation, with our own scripts for the force constants and sums", "known_error": "In our tests of r²SCAN, 11 of 136 crystals with a measured structure had an imaginary mode, and in 7 crystals whose lowest mode was at 20i to 73i cm⁻¹, VASP's lay within 9 cm⁻¹ of it."}, "notes": ["The force constants are from frozen waves at 8 distinct wavevectors, on a superlattice that is at least 7 Å across. The softest waves were calculated again with more k-points.", "The electrons are smeared by 0.15 eV, which weakens any anomaly that comes from the Fermi surface.", "The zone's boundary is listed only where a wave doubles the cell.", "The k-points can move a metal's low modes far: in our tests a denser mesh raised one by half in one metal, and made a large imaginary one real in another.", "The spectrum is that of this magnetic state, and weak moments that the real metal lacks could hide an instability.", "The dispersion's lines are in the reciprocal axes of the conventional cell, and run from Γ up to the wave that doubles the primitive cell. A point with * is interpolated, which is least sure for the lowest branches, and can make a real mode imaginary. On a superlattice under 10 Å across, a low mode with * can be off by half or more, as one was in our test of HfVGe. Only the lowest and the highest modes are listed, and … stands for the rest.", "A negative frequency is an imaginary one.", "Wavevectors q are in the reciprocal axes of the conventional cell.", "The values leave out spin–orbit coupling.", "The remaining notes are on the crystal's structure and ground state.", "r²SCAN can give a metal moments that are too large, or that the real one lacks, and can choose the wrong order."], "caution": "Some of these results are doubtful; see the notes after them.", "structure": {"cell": {"a": 16.848, "b": 3.886, "c": 9.03}, "sites": [["Ta", "2e", 0.25, 0, 0.0584], ["Ta", "2e", 0.25, 0, 0.6915], ["Ta", "4i", 0.0596, 0, 0.8142], ["Ta", "4i", 0.1296, 0, 0.4011], ["O", "2a", 0, 0, 0], ["O", "2e", 0.25, 0, 0.4636], ["O", "2f", 0.25, 0.5, 0.0495], ["O", "2f", 0.25, 0.5, 0.6974], ["O", "4i", 0.0218, 0, 0.3338], ["O", "4i", 0.132, 0, 0.6254], ["O", "4i", 0.1673, 0, 0.2011], ["O", "4i", 0.175, 0, 0.88], ["O", "4j", 0.0613, 0.5, 0.8258], ["O", "4j", 0.129, 0.5, 0.4125]], "relaxed_in": "r²SCAN", "starting_structure": "a calculated one from the Alexandria database"}, "values": {"has_imaginary_modes": true, "most_imaginary_frequency_cm-1": -18, "most_imaginary_at": "q = (0, 1/2, 1/2)", "highest_frequency_cm-1": 979, "optical_frequencies_at_gamma_cm-1": [25, 26, 34, 37, 37, 41, 41, 47, 48, 48, 50, 56, 67, 74, 82, 86, 90, 93, 94, 111, 114, 117, 121, 126, 133, 137, 142, 149, 150, 157, 157, 158, 160, 161, 163, 168, 174, 175, 176, 178, 182, 182, 184, 186, 188, 190, 194, 203, 203, 204, 207, 208, 208, 209, 213, 215, 216, 217, 221, 225, 227, 227, 235, 243, 244, 244, 255, 255, 257, 267, 275, 276, 278, 286, 286, 292, 296, 302, 308, 310, 317, 319, 329, 337, 344, 350, 354, 405, 422, 429, 441, 446, 459, 464, 469, 473, 479, 491, 499, 519, 520, 528, 532, 534, 540, 543, 545, 559, 562, 580, 590, 592, 595, 607, 611, 622, 629, 665, 673, 686, 700, 725, 782, 786, 793, 817, 834, 847, 858], "frequencies_at_zone_boundary_cm-1": {"q = (0, 1/2, 1/2)": [-18, -2, 22, 42, 50, 51, 67, 69, 69, 81, 82, 84, 86, 89, 91, 98, 98, 106, 114, 115, 119, 119, 121, 122, 123, 129, 129, 136, 140, 141, 142, 142, 144, 157, 162, 163, 166, 169, 173, 174, 174, 175, 182, 184, 185, 188, 190, 192, 202, 204, 206, 208, 218, 219, 230, 230, 235, 236, 260, 266, 273, 277, 279, 287, 290, 293, 302, 306, 312, 323, 324, 326, 330, 335, 338, 339, 340, 349, 353, 360, 364, 366, 371, 372, 393, 394, 397, 402, 406, 410, 411, 411, 423, 437, 439, 442, 445, 459, 463, 483, 548, 557, 570, 598, 599, 603, 619, 638, 645, 669, 675, 675, 683, 689, 692, 703, 715, 715, 728, 730, 834, 854, 858, 871, 872, 895, 896, 923, 935, 959, 966, 979], "q = (1/2, 1/2, 1/2)": [-14, -14, 32, 32, 53, 53, 70, 70, 71, 71, 79, 79, 92, 92, 95, 95, 102, 102, 112, 112, 115, 115, 124, 124, 128, 128, 130, 130, 138, 138, 142, 142, 160, 160, 161, 161, 167, 167, 169, 169, 172, 172, 182, 182, 186, 186, 200, 200, 204, 204, 204, 204, 216, 216, 230, 230, 233, 233, 268, 268, 277, 277, 280, 280, 288, 288, 308, 308, 311, 311, 321, 321, 334, 334, 346, 346, 347, 347, 358, 358, 360, 360, 369, 369, 394, 394, 402, 402, 407, 407, 410, 410, 434, 434, 446, 446, 449, 449, 465, 465, 552, 552, 585, 585, 599, 599, 628, 628, 660, 660, 671, 671, 688, 688, 698, 698, 715, 715, 729, 729, 839, 839, 871, 871, 878, 878, 911, 911, 947, 947, 974, 974], "q = (0, 1/2, 0)": [2, 14, 18, 34, 34, 38, 59, 66, 67, 79, 84, 85, 87, 89, 92, 92, 95, 105, 105, 112, 115, 118, 120, 120, 123, 131, 133, 136, 139, 140, 142, 144, 156, 164, 164, 165, 167, 170, 172, 173, 176, 177, 178, 183, 186, 188, 192, 193, 194, 197, 202, 204, 212, 222, 229, 230, 237, 267, 273, 274, 276, 276, 281, 283, 285, 291, 293, 299, 302, 311, 317, 329, 331, 334, 335, 336, 337, 338, 339, 348, 358, 373, 376, 387, 388, 395, 396, 398, 407, 408, 408, 410, 419, 427, 434, 449, 456, 474, 480, 490, 544, 552, 565, 583, 590, 602, 602, 630, 656, 672, 673, 676, 688, 689, 696, 701, 722, 723, 724, 724, 821, 837, 864, 872, 877, 904, 916, 928, 942, 948, 963, 972], "q = (1/2, 1/2, 0)": [11, 11, 27, 27, 46, 46, 54, 54, 79, 79, 84, 84, 88, 88, 91, 91, 94, 94, 106, 106, 114, 114, 129, 129, 132, 132, 133, 133, 137, 137, 144, 144, 159, 159, 165, 165, 168, 168, 174, 174, 178, 178, 180, 180, 187, 187, 191, 191, 193, 193, 203, 203, 221, 221, 234, 234, 242, 242, 273, 273, 281, 281, 282, 282, 286, 286, 303, 303, 308, 308, 316, 316, 333, 333, 333, 333, 338, 338, 346, 346, 368, 368, 378, 378, 397, 397, 400, 400, 403, 403, 407, 407, 425, 425, 445, 445, 457, 457, 488, 488, 545, 545, 573, 573, 596, 596, 619, 619, 662, 662, 680, 680, 685, 685, 700, 700, 722, 722, 724, 724, 827, 827, 871, 871, 888, 888, 924, 924, 944, 944, 968, 968], "q = (0, 0, 1/2)": [22, 22, 34, 35, 35, 37, 38, 42, 42, 45, 47, 48, 49, 49, 65, 72, 78, 81, 87, 100, 107, 109, 110, 118, 118, 119, 123, 128, 136, 142, 143, 145, 148, 152, 156, 159, 161, 162, 174, 175, 177, 177, 183, 184, 185, 187, 194, 195, 195, 196, 196, 203, 207, 208, 208, 212, 212, 213, 215, 215, 220, 220, 223, 225, 226, 232, 232, 236, 241, 245, 257, 257, 261, 272, 276, 280, 286, 291, 295, 299, 300, 310, 313, 320, 322, 322, 341, 351, 357, 380, 407, 414, 438, 445, 452, 453, 464, 467, 470, 470, 472, 492, 514, 515, 534, 536, 539, 539, 542, 546, 558, 560, 589, 598, 604, 604, 608, 612, 638, 639, 664, 670, 681, 694, 739, 740, 774, 786, 815, 835, 853, 868], "q = (1/2, 0, 1/2)": [22, 22, 36, 36, 37, 37, 42, 42, 46, 46, 49, 49, 49, 49, 60, 60, 80, 80, 98, 98, 109, 109, 115, 115, 115, 115, 126, 126, 136, 136, 148, 148, 149, 149, 156, 156, 167, 167, 169, 169, 181, 181, 181, 181, 187, 187, 189, 189, 196, 196, 201, 201, 207, 207, 210, 210, 212, 212, 217, 217, 219, 219, 221, 221, 230, 230, 234, 234, 249, 249, 250, 250, 272, 272, 279, 279, 289, 289, 289, 289, 308, 308, 318, 318, 320, 320, 345, 345, 370, 370, 411, 411, 444, 444, 457, 457, 462, 462, 470, 470, 480, 480, 514, 514, 536, 536, 537, 537, 545, 545, 559, 559, 596, 596, 598, 598, 617, 617, 631, 631, 671, 671, 687, 687, 741, 741, 780, 780, 824, 824, 863, 863], "q = (1/2, 0, 0)": [22, 22, 26, 26, 32, 32, 36, 36, 42, 42, 48, 48, 49, 49, 57, 57, 80, 80, 84, 84, 93, 93, 109, 109, 118, 118, 135, 135, 140, 140, 146, 146, 156, 156, 159, 159, 168, 168, 169, 169, 173, 173, 178, 178, 180, 180, 189, 189, 191, 191, 202, 202, 206, 206, 208, 208, 211, 211, 215, 215, 222, 222, 226, 226, 235, 235, 238, 238, 251, 251, 258, 258, 263, 263, 281, 281, 286, 286, 293, 293, 307, 307, 313, 313, 322, 322, 343, 343, 350, 350, 413, 413, 436, 436, 457, 457, 466, 466, 471, 471, 497, 497, 519, 519, 529, 529, 538, 538, 544, 544, 561, 561, 578, 578, 595, 595, 613, 613, 623, 623, 669, 669, 689, 689, 758, 758, 786, 786, 828, 828, 853, 853]}, "dispersion_cm-1": {"(ζ, 0, 0)": {"ζ = 0": [0, 0, 0, 25, 26, 34, 37, 37, 41, 41, 47, 48, 48, 50, 56, 67, 74, "…", 793, 817, 834, 847, 858], "ζ = 1/4*": [12, 16, 25, 26, 31, 31, 36, 37, 41, 41, 47, 47, 48, 49, 50, "…", 788, 821, 832, 849, 856], "ζ = 1/2": [22, 22, 26, 26, 32, 32, 36, 36, 42, 42, 48, 48, 49, 49, 57, 57, 80, 80, 84, 84, 93, 93, 109, 109, 118, 118, 135, 135, 140, 140, "…", 689, 689, 758, 758, 786, 786, 828, 828, 853, 853]}, "(0, ζ, 0)": {"ζ = 0": [0, 0, 0, 25, 26, 34, 37, 37, 41, 41, 47, 48, 48, 50, 56, 67, 74, "…", 793, 817, 834, 847, 858], "ζ = 1/4*": [31, 33, 64, 67, 72, 80, 81, 82, 86, 89, 90, 96, 96, 99, 103, "…", 840, 868, 874, 893, 902], "ζ = 1/2": [2, 14, 18, 34, 34, 38, 59, 66, 67, 79, 84, 85, 87, 89, 92, "…", 928, 942, 948, 963, 972]}, "(0, 0, ζ)": {"ζ = 0": [0, 0, 0, 25, 26, 34, 37, 37, 41, 41, 47, 48, 48, 50, 56, 67, 74, "…", 793, 817, 834, 847, 858], "ζ = 1/4*": [21, 24, 25, 28, 35, 37, 38, 41, 42, 47, 47, 48, 49, 53, 57, "…", 790, 816, 835, 850, 864], "ζ = 1/2": [22, 22, 34, 35, 35, 37, 38, 42, 42, 45, 47, 48, 49, 49, 65, "…", 786, 815, 835, 853, 868]}}, "density_of_states": {"bin_width_cm-1": 50, "percent_of_modes": [3, 10, 12, 13, 9, 7, 8, 4, 4, 4, 2, 4, 4, 5, 2, 1, 2, 2, 1, 0], "percent_imaginary": "<0.1"}, "mean_frequency_cm-1": null, "zero_point_energy_meV_per_atom": null, "vibrational_entropy_J_per_K_mol_atoms": null, "isochoric_heat_capacity_J_per_K_mol_atoms": null}, "ground_state": {"method": "r²SCAN", "program": "our DFT code", "energy_above_hull_meV_per_atom": 91, "magnetic_order": "ferromagnetic", "kind_of_order_is_decided_in_this_method": false}, "notes_on_the_results": {"notes": ["There are imaginary modes at 2 of the 8 wavevectors that were calculated. The lowest calculated mode is 18i cm⁻¹ at q = (0, 1/2, 1/2). It has 99% of its kinetic energy on O. O moves furthest. So in r²SCAN the crystal would distort at 0 K, but that functional can invent such a mode in a magnetic metal. In our test it gave a stable ferromagnet (hcp Co) a mode of about 250i cm⁻¹ in two codes, where PBEsol has a real one at 266 cm⁻¹.", "The sums over the modes don't count as values, since they need every mode to be real. With every imaginary mode taken as a real one of the same size, the sums over the zone give a mean frequency of 336 cm⁻¹, a zero-point energy of 62.5 meV per atom, and at 298 K an entropy of 23.0 and a heat capacity of 19.5 J/(K·mol of atoms).", "It's calculated as a metal, without LO–TO splitting, so if the real crystal has a gap, the top of each band of modes may be too low.", "The forces are those of its calculated ferromagnetic order at 0 K.", "The remaining notes are on the crystal's structure and ground state.", "The magnetic order is undecided, since the lowest states are too close to rank with confidence.", "The ground state's Fermi level lies about 0.5 eV below a gap of about 2.7 eV, with 4 holes between them for every 44 atoms. The crystal's carriers and moments are those of holes in its anions' p bands. A functional without exact exchange spreads such holes too far, and so can a hybrid on the same symmetric structure. A real crystal would probably trap them, on single anions or in bonds between two, and not be a magnetic metal."]}, "run_times": {"this_property": ["Our DFT code, r²SCAN single point, 301 runs (spin-polarised): from 32 s (44 atoms, 80 k-points) to 12 min (88 atoms, 80 k-points) on 16 vCPUs, summing to 21 h.", "phonopy, phonon spectrum and thermal properties from given force constants (44 atoms): 5 s on 4 vCPUs (Intel Xeon).", "phonopy, phonon density of states from given force constants (44 atoms): 3 s on 4 vCPUs (Intel Xeon).", "phonopy, phonon dispersion from given force constants (44 atoms): 2 s on 4 vCPUs (Intel Xeon).", "Together these used 334 vCPU-hours."]}}